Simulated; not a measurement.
{"formula": "YNi4As2", "space_group": "R-3m", "property": "electric field gradients and quadrupole couplings", "method": {"name": "r²SCAN", "program": "our DFT code", "known_error": "In our tests on 74 crystals, 83 quadrupole couplings of various elements lay typically 10% from the measured ones, and within 25% four times in five, though small ones can be far off."}, "notes": ["The gradients are for atoms at rest. Vzz is the tensor's principal value of largest size. A coupling is the size of eQVzz/h, for the isotope's tabulated quadrupole moment Q (Stone, IAEA, INDC(NDS)-0833, 2021). A site's number counts its element's sites in the structure's order."], "caution": "Some of these results are doubtful; see the notes after them.", "values": {"sites": {"Y": {"Vzz_1e21_V_per_m2": -2.84, "asymmetry": 0.0}, "Ni1": {"Vzz_1e21_V_per_m2": 1.97, "asymmetry": 0.0, "isotope": "61Ni", "quadrupole_coupling_size_MHz": 7.73, "highest_NQR_line_MHz": 3.87}, "Ni2": {"Vzz_1e21_V_per_m2": -1.24, "asymmetry": 0.0, "isotope": "61Ni", "quadrupole_coupling_size_MHz": 4.87, "highest_NQR_line_MHz": 2.43}, "As": {"Vzz_1e21_V_per_m2": -4.44, "asymmetry": 0.0, "Vzz_axis": "along c (towards a neighbouring Ni)", "isotope": "75As", "quadrupole_coupling_size_MHz": 33.4, "highest_NQR_line_MHz": 16.7}}}, "structure": {"cell": {"a": 3.975, "c": 21.864}, "sites": [["Y", "3a", 0, 0, 0], ["Ni", "6c", 0, 0, 0.1426], ["Ni", "6c", 0, 0, 0.4375], ["As", "6c", 0, 0, 0.2494]], "relaxed_in": "r²SCAN", "starting_structure": "a calculated one from the Alexandria database"}, "ground_state": {"method": "r²SCAN", "program": "our DFT code", "energy_above_hull_meV_per_atom": 65, "magnetic_order": "none"}, "notes_on_the_results": {"notes": ["By Löwdin's projections, As's p orbital along the axis of Vzz holds 1.36 electrons, and the two across it 1.30 each on average. These counts move charge from anions to cations, so they compare only between sites with like neighbours, and to about 0.03 electron. In our tests an imbalance of under 0.2 electron followed the gradient poorly.", "The gradient at Ni1 and Ni2 is less sure than the known error says. In our repeats of gradients over 0.3 × 10²¹ V/m² that passed our other checks, our DFT code's and VASP's sizes differed by over a quarter at 17 of 48 sites of Ni and 12 of 44 of Ir, against 4% of all others.", "At Y, Ni1 and Ni2, a coarser mesh of k-points may change the gradient by up to a quarter, or by 0.04 × 10²¹ V/m² where it is small.", "The remaining notes are on the crystal's structure and ground state.", "Another structure of this formula, one from the Materials Project in space group P4_2/mnm, lies 56 meV per atom below the crystal."]}, "run_times": {"this_property": ["Our DFT code, r²SCAN single point with electric field gradients (7 atoms, 4,624 k-points): 35 s on 16 vCPUs (Intel Xeon).", "Our DFT code, r²SCAN single point with electric field gradients (7 atoms, 2,048 k-points): 49 s on 4 vCPUs (Intel Xeon).", "Our DFT code, r²SCAN single point (7 atoms, 1,323 k-points): 49 s on 4 vCPUs (Intel Xeon).", "Together these used 16 vCPU-minutes."]}}